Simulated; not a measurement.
{"formula": "CuZn2InSe4", "space_group": "I-42m", "property": "point defect", "of": {"defect": "Se vacancy"}, "method": {"name": "DD-RSH-CAM supercell at one k-point, with the atoms held where r²SCAN left them after a search in PBEsol, and corrected for its size", "program": "VASP 6.6.1, with our DFT code for the band gap and the permittivities, our DFT code for the step to the valence-band top, and pydefect 0.10.1 for the correction", "known_error": "Seven anion vacancies' levels were 0.2 eV from measured ones on average. Any check of this hybrid's levels against measurement, here or in the notes, used r²SCAN's step from the supercell's highest filled level to the valence-band top. None was repeated with the hybrid's own step, which is used here. That step is calculated in our DFT code, and is taken to be the same in VASP."}, "notes": ["Charges from +2 to −2 were calculated, in a supercell of 48 atoms whose images lie 10.7 Å apart. There, at one mean-value k-point, away from Γ, VASP relaxed 13 defect structures with PBEsol, and then, with r²SCAN, the best at each charge that the defect held. A relaxation stops, often at its first step in the second functional, once it is predicted to gain under 4 meV more in the first or 8 meV in the second, and that gain is counted. One that runs out of steps may have up to 50 meV left. The size correction (after Kumagai and Oba) uses a static permittivity of 11.0 to 11.2 by axis.", "The remaining notes are on the crystal's structure and ground state.", "r²SCAN puts Cu's and Ag's filled d levels too high, so such a compound's gap is typically 0.6 to 1.1 eV too narrow, and can close."], "values": {"host_band_gap_eV": 2.0, "stable_charges": [2, 0], "transition_levels": [{"charges": "+2/0", "above_valence_band_eV": 0.84, "below_conduction_band_eV": 1.16}]}, "structure": {"cell": {"a": 5.735, "c": 11.497}, "sites": [["Cu", "2a", 0, 0, 0], ["Zn", "4d", 0, 0.5, 0.25], ["In", "2b", 0, 0, 0.5], ["Se", "8i", 0.2356, 0.2356, 0.1284]], "relaxed_in": "r²SCAN", "starting_structure": "a calculated one from the Materials Project"}, "ground_state": {"method": "r²SCAN", "program": "our DFT code", "energy_above_hull_meV_per_atom": 5, "magnetic_order": "none"}, "notes_on_the_results": {"notes": ["VASP then ran DD-RSH-CAM on five of the defect's structures and on the perfect cell, with the atoms held. Those are the states that were stable in r²SCAN or might become so, and the hybrid hasn't tested any other charge. The valence-band top is the perfect cell's highest level, moved by DD-RSH-CAM's own step from its k-point to the true top, and the gap of 2.0 eV is DD-RSH-CAM's by our DFT code. The step from the perfect cell's highest filled level to the valence-band top is 0.32 eV, by two DD-RSH-CAM runs in our DFT code on r²SCAN's structures: the perfect supercell at its one k-point, and the crystal's own cell on a k-mesh. Having only one k-point shifts that level, usually downwards through the exact exchange, and counting the step from it cancels that error. DD-RSH-CAM's share of exact exchange falls from 100% at short range to 12% at long range, which is the inverse of the crystal's electronic permittivity, and is half way between at 0.4 Å. In our tests DD-RSH-CAM gives Cu₂O its measured gap, but makes those of CuCl, CuBr and CuI 0.5 to 0.8 eV too wide.", "As the Fermi level rises through the gap, the defect's charge goes from +2 to 0. (+2/0) lies 0.84 eV above the valence-band top and 1.16 eV below the conduction-band bottom. It takes more than one electron at once (negative U), and there the charge +1 lies 0.12 eV higher. No negative state was found to be stable in the gap (though the crossing (0/−1) lies only 0.30 eV inside the conduction band).", "Counting from the valence-band top, the study from r²SCAN's energies, in HSE06's gap of 1.4 eV, has (+2/0) at 0.48 eV. That puts (+2/0) 0.95 eV below HSE06's conduction-band bottom.", "At a charge of +2, its nearest Cu (at first 2.41 Å away) moves about 0.6 Å outwards, its 2 nearest Zn (at first 2.47 Å away) move about 0.65 Å outwards, and its nearest In (at first 2.60 Å away) moves about 0.65 Å outwards. At a charge of 0, its nearest Cu (at first 2.41 Å away) moves about 0.5 Å outwards, its 2 nearest Zn (at first 2.47 Å away) move by 0.2 to 0.4 Å outwards, and its nearest In (at first 2.60 Å away) moves about 0.9 Å inwards."]}, "run_times": {"this_property": ["Our DFT code, r²SCAN DFPT permittivity and Born charges with their ground state (8 atoms, 200 k-points, further k-points of its own for the field's response): 38 s on 16 vCPUs (AMD EPYC).", "Our DFT code, RPA@r²SCAN dielectric matrix at one q-point with its ground state (8 atoms, 4 k-points, 789 empty bands, 150 eV screening cutoff): 15 s on 16 vCPUs (AMD EPYC).", "Our DFT code, DD-RSH-CAM single point (8 atoms, 75 k-points): 46 s on 16 vCPUs (AMD EPYC).", "Our DFT code, r²SCAN single point (8 atoms, 75 k-points): 10 s on 4 vCPUs (AMD EPYC).", "Our DFT code, HSE06 single point (8 atoms, 75 k-points): 33 s on 16 vCPUs (AMD EPYC).", "Our DFT code, r²SCAN single point with band energies (8 atoms, 5×5×5 k-mesh, bands at 4 k-points): 12 s on 4 vCPUs (AMD EPYC).", "Our DFT code, r²SCAN DFPT Γ-point phonons, permittivity and Born charges with their ground state (8 atoms, 200 k-points, further k-points of its own for the field's response): 70 s on 16 vCPUs (AMD EPYC).", "pydefect, finite-size charge corrections, 18 runs: 2 to 3 s each on 4 vCPUs, summing to 38 s.", "Our DFT code, DD-RSH-CAM single point of the perfect supercell for the step to the valence-band top (48 atoms, 1 k-point): 17 s on 16 vCPUs (Intel Xeon).", "Our DFT code, DD-RSH-CAM single point with band edges for the step to the valence-band top (8 atoms, 125 k-points): 23 s on 16 vCPUs (Intel Xeon).", "Its runs, timed or not, include those on the perfect crystal, and the semilocal search for the defect's structures."]}}